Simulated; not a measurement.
{"formula": "FeNiIr2", "space_group": "I-4m2", "property": "magnetic ground state among collinear orders", "method": {"name": "r²SCAN", "program": "dft", "known_error": "On metals of V to Ni other than oxides and halides in our tests, it told rightly whether a magnet has a net moment or is an antiferromagnet in 82 of 96, made strong magnets' net moments 14% too large on average, and gave moments to 13 of 22 that have no magnetic order. Its competing phases and elements may have used any of our builds. Put on one zero, their energies agreed within 0.13 meV per atom in nine of ten, but about one magnetic run in fifty ended in another state."}, "notes": ["The moments are spins alone, and a site's is that within a sphere whose radius is about 0.4 of its atom's shortest bond.", "A label such as Ir1 counts that element's sites, in the structure's order.", "The values with spin–orbit coupling rest on a further run, with no atom moved and the spins started along c. All the others leave it out.", "The polarisation is averaged over about 0.1 eV.", "Moments that are too large can reverse the polarisation's sign, as they do in iron.", "r²SCAN puts the magnetic metals Cr, Fe and Co too low in energy beside many of their compounds, so one that has been made can seem unstable, most of all where that element is among its competing phases.", "In our tests r²SCAN made most magnetic metals' net moments too large, a few by over half. A weak moment can be several times too large, and even a large one may not be real."], "caution": "Some of these results are doubtful; see the notes after them.", "values": {"magnetic_order": "ferromagnetic", "kind_of_order_is_decided_in_this_method": true, "net_moment_μB_per_formula_unit": 4.0, "magnetisation_T": 0.9, "site_moments_μB": {"Fe": 3.15, "Ni": 0.62, "Ir1": 0.23, "Ir2": 0.17}, "spin_polarisation_at_fermi_level_percent": 5, "with_spin_orbit": {"sizes_of_spin_moments_μB": {"Fe": 3.14, "Ni": 0.59, "Ir": 0.2}, "net_spin_moment_μB_per_formula_unit": 3.96}, "without_it_on_the_same_k_points": {"sizes_of_spin_moments_μB": {"Fe": 3.15, "Ni": 0.62, "Ir": 0.2}, "net_spin_moment_μB_per_formula_unit": 4.0}, "list_of_orders": [{"order": "parallel spins", "energy_meV_per_magnetic_atom": 0}, {"order": "spins opposed in half of the Fe–Fe pairs at 3.70 Å and half at 4.58 Å", "energy_meV_per_magnetic_atom": 11.8}, {"order": "spins opposed in half of the Fe–Fe pairs at 3.70 Å and 1/4 at 4.58 Å", "energy_meV_per_magnetic_atom": 13.6}, {"order": "spins opposed in none of the Fe–Fe pairs at 3.70 Å and all at 4.58 Å", "energy_meV_per_magnetic_atom": 31}, {"order": "spins opposed in all of the Fe–Fe pairs at 3.70 Å and half at 4.58 Å", "energy_meV_per_magnetic_atom": 84}]}, "structure": {"cell": {"a": 3.7, "c": 7.529}, "sites": [["Fe", "2a", 0, 0, 0], ["Ni", "2c", 0, 0.5, 0.25], ["Ir", "2b", 0, 0, 0.5], ["Ir", "2d", 0, 0.5, 0.75]], "relaxed_in": "r²SCAN", "starting_structure": "a calculated one from the Alexandria database"}, "ground_state": {"method": "r²SCAN", "program": "dft", "energy_above_hull_meV_per_atom": 52}, "notes_on_the_results": {"notes": ["By their coarse meshes of k-points, the list's energies can be several meV off.", "This is the lowest state found from eight collinear starts. The list's distances and energies, per Fe or Ni atom, are from rougher runs with fewer k-points, on the structure relaxed from parallel spins. With the two compared states relaxed and with the full k-points, the best other state lies 4.6 meV per Fe or Ni atom higher. The list leaves out further states, from +48 up."]}}